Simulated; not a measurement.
{"material": "amorphous Co₅₉Zr₂₀Fe₁₅B₆", "nominal_atomic_percent": {"B": 6.0, "Co": 59.0, "Fe": 15.0, "Zr": 20.0}, "how_its_cells_were_made": "The learned potential PET-OMat-S 1.0 cooled 4 melts of about 100 atoms (starting temperature 3000 to 3700 K) at 81 to 100 K/ps, with its pressure corrected to DFT's, to 45% of their starting temperature, and then to 300 K in a few ps. VASP, in r²SCAN at one k-point, with collinear spin from a ferromagnetic start, then relaxed each glass's atoms and volume at 0 K. So fast a quench leaves more disorder than a real glass has, and the composition may really crystallise or unmix.", "cell": "Number 1 of 4. One cell's values scatter about the glass's.", "atoms_in_the_cell": {"B": 6, "Co": 58, "Fe": 15, "Zr": 20}, "structure": {"method": "A learned potential's quench, relaxed in r²SCAN by VASP.", "cubic_cell_side_angstrom": 10.876, "positions_angstrom": {"B": [[9.37, 10.08, 6.78], [1.43, 0.71, 3.69], [6.61, 10.07, 4.25], [8.78, 2.46, 3.08], [0.62, 7.12, 5.91], [9.35, 3.58, 6.06]], "Co": [[3.28, 4.48, 9.13], [4.17, 6.01, 1.34], [8.67, 9.98, 10.74], [0.81, 10.84, 1.64], [10.16, 2.58, 9.78], [8.75, 9.42, 4.95], [2.69, 0.93, 0.05], [6.95, 10.25, 1.6], [10.17, 5.51, 6.41], [0.98, 7.5, 7.79], [3.59, 0.43, 7.24], [10.52, 6.39, 0.9], [5.68, 3.98, 4.94], [9.76, 4.1, 4.0], [0.77, 8.39, 1.93], [0.24, 9.17, 6.1], [6.4, 9.69, 9.77], [8.04, 0.49, 3.55], [6.0, 7.47, 8.78], [4.21, 2.71, 6.91], [4.76, 10.26, 5.45], [7.88, 2.98, 10.2], [10.66, 2.93, 7.58], [4.92, 1.55, 0.97], [2.97, 1.17, 2.28], [1.51, 5.84, 2.17], [5.96, 0.46, 7.85], [3.17, 3.73, 5.19], [7.6, 9.28, 7.63], [4.86, 9.24, 7.84], [0.83, 4.32, 10.31], [0.35, 0.41, 7.6], [10.44, 1.45, 2.88], [7.89, 2.57, 4.87], [7.38, 4.03, 3.14], [1.73, 7.82, 4.01], [4.82, 5.83, 10.02], [1.83, 1.98, 6.35], [6.71, 4.82, 9.17], [8.04, 5.96, 10.64], [9.48, 9.89, 2.31], [3.5, 7.11, 8.32], [6.17, 6.46, 3.34], [1.19, 5.63, 4.6], [5.71, 1.58, 5.11], [0.54, 3.63, 5.57], [10.09, 9.24, 8.5], [6.8, 0.96, 10.58], [4.61, 10.03, 1.11], [8.96, 7.99, 1.14], [0.14, 0.25, 10.22], [0.3, 9.93, 3.85], [4.33, 0.0, 9.67], [4.2, 8.48, 10.16], [7.72, 6.36, 7.72], [1.97, 10.61, 5.59], [3.33, 1.37, 4.64], [0.79, 2.18, 0.76]], "Fe": [[6.97, 1.97, 2.07], [9.11, 1.16, 0.88], [5.12, 8.83, 3.32], [4.6, 2.94, 3.15], [10.85, 8.8, 10.65], [9.37, 7.76, 6.72], [5.17, 0.4, 3.16], [8.91, 4.26, 8.28], [8.24, 8.07, 9.54], [2.83, 9.93, 3.41], [3.2, 7.92, 2.03], [7.44, 0.2, 6.0], [2.37, 9.54, 0.48], [8.18, 6.02, 2.24], [7.56, 8.4, 3.2]], "Zr": [[1.84, 5.12, 7.22], [6.17, 4.38, 1.04], [2.04, 9.61, 8.66], [7.04, 2.91, 7.14], [7.84, 5.46, 5.25], [6.22, 7.7, 0.83], [10.06, 7.26, 3.79], [3.74, 5.79, 3.89], [8.7, 0.68, 8.65], [1.97, 2.18, 8.9], [6.35, 8.1, 5.78], [10.22, 6.28, 9.18], [3.02, 3.74, 0.74], [5.03, 2.62, 9.4], [10.13, 1.19, 5.37], [3.04, 8.18, 6.07], [2.11, 6.73, 10.47], [5.0, 5.32, 7.1], [1.47, 3.2, 3.28], [9.63, 3.94, 1.24]]}}, "density": {"method": "The volume that VASP's r²SCAN gave after the learned potential's quench.", "known_error": "Against 31 measured amorphous metals it was 3% high on average, and its root-mean-square error in a change was 9%.", "g_per_cm3": 7.93}}